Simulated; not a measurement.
{"formula": "Zn4TeSe3", "space_group": "P-43m", "property": "barrier to an ion's migration", "of": {"ion": "Zn", "charge": 2, "mechanism": "vacancy", "path": "the easiest"}, "method": {"name": "HSE06 in a supercell, on paths from nudged elastic bands in the learned potential PET-MAD", "program": "The DFT code, with UPET 0.3.1 and ASE 3.30 for the paths", "known_error": "In our tests on 21 barriers of charged defects in insulators, nearly all of them vacancies, HSE06 missed the measured one by 0.16 eV on average and was too low in 17, where r²SCAN missed by 0.13 eV."}, "notes": ["The barrier is the least energy, above the lowest form of one isolated vacancy, at which the hops that were found join into an endless path. The energy to make the vacancy, its binding to other defects, and zero-point motion are left out.", "The potential's own values, the neighbours at the saddle and the size corrections come from structures that the learned potential PET-MAD relaxed and DFT didn't. The potential was trained on r²SCAN, and has no notion of charge.", "Each energy has its own size correction, for the strain between the defect and its periodic copies, which the potential finds in a cell of 256 atoms. By a sum over point charges, the charge's interaction with its copies makes the barrier too high by about 0.5 eV divided by the static permittivity, which wasn't calculated.", "HSE06 samples the supercell's whole zone with one special k-point.", "Fixed settings of the search for hops, unless a run says otherwise: BFGS relaxes the defect's forms to 0.015 eV/Å or for 150 steps, whichever comes first. A band starts with 5 to 9 images between its ends, and has springs of 1 eV/Å² and the improved tangent. FIRE moves it to 0.3 eV/Å or for 25 steps, and then, with its top image climbing and looser limits for the others, to 0.04 eV/Å or for 80 steps. A band that passes a resting place is split there. A top image that hasn't settled is then moved on its own, by BFGS. A hop is given up if its ends relax to other places, if over 0.12 eV/Å is left on its top image, or if an atom jumps over 2.2 Å between images. In a larger cell BFGS relaxes each form and saddle to 0.01 eV/Å or for 110 steps, with a saddle kept from moving along its band. Any band still running 120 minutes into the search is stopped, and so is any relaxation at 180 minutes.", "Fixed settings of DFT's correction of a hop: it takes up to 10 quasi-Newton steps, which start from the potential's force constants and move no atom over 0.2 Å. They end once the next is predicted to change the energy by under 0.02 eV, or 0.06 after the last that is allowed, and that change is added. A saddle whose first forces reach 0.15 eV/Å (rms) is also tested by a step off it, if any step is left. HSE06 takes its own such steps after the semilocal functional's, from that one's geometry and force constants wherever it has settled the cell.", "The values leave out spin–orbit coupling.", "The remaining notes are on the crystal's structure and ground state.", "The gap in r²SCAN+rVV10 is typically 20 to 30% too narrow, by our tests.", "With spin–orbit coupling a gap in r²SCAN+rVV10 is usually too narrow, so it needn't be nearer the real one than the gap without."], "caution": "Some of these results are doubtful; see the notes after them.", "structure": {"cell": {"a": 5.754}, "sites": [["Zn", "4e", 0.2591, 0.2591, 0.2591], ["Te", "1a", 0, 0, 0], ["Se", "3c", 0, 0.5, 0.5]], "relaxed_in": "r²SCAN+rVV10", "starting_structure": "an ordered model of a disordered alloy, made by putting other elements into a structure from the Materials Project or the Crystallography Open Database and relaxing it with the learned potential PET-OMat"}, "values": {"barrier_eV": 1.05, "path_crosses_the_crystal": "in all three directions", "hops_calculated_in_DFT": [{"between": "two Zn sites", "length_Å": 4.07, "direction": "along ⟨110⟩", "saddle_above_the_lowest_form_eV": 1.05}], "neighbours_of_the_moving_ion": {"at_the_limiting_saddle": "1 Se at 2.33 Å and 2 Te at 2.77 Å", "nearest_other_atom_there": "Se at 2.86 Å", "nearest_Se_there_had_they_not_moved": "2.05 Å", "nearest_Se_when_it_is_on_its_lattice_site": "3 at 2.46 Å"}, "size_correction_in_the_barrier_eV": -0.07, "by_the_learned_potential_alone": {"barrier_eV": 1.17, "energies_along_the_limiting_hop_without_size_correction_eV": [0.0, 0.21, 0.64, 1.03, 1.24, 1.05, 0.67, 0.24, 0.01], "limiting_hop_bows_by_Å": 0.7}}, "ground_state": {"method": "r²SCAN+rVV10", "program": "dft", "energy_above_hull_meV_per_atom": 20, "magnetic_order": "none"}, "notes_on_the_results": {"notes": ["The supercell has 64 atoms and repeats every 11.5 Å, with the crystal's lattice held. The vacancy is made by removing Zn²⁺, against a uniform background charge, so no polaron goes with it. The lattice is r²SCAN+rVV10's, and HSE06's own could give another barrier. Nothing is added to HSE06 for the dispersion forces that the ground state's method has. The potential has no notion of charge, so its own energies may be those of another charge.", "For the vacancy and the saddle, DFT's energy is that of a structure which the potential relaxed and DFT didn't, since DFT's forces on it were already small.", "For comparison, r²SCAN+rVV10 by the DFT code puts the limiting saddle 1.05 eV above the same form of the vacancy, with the same correction for the cell's size, where HSE06 has 1.05. The semilocal functional's forces were already small for the vacancy and the saddle, which it left as the potential had relaxed them.", "On the vacancy and the saddle as the potential had relaxed them, HSE06 found forces of 0.06 and 0.05 eV/Å (rms), so small that the gain from relaxing was only estimated.", "In the supercell the potential has 1.24 eV for the saddle that limits its own easiest path, and on the same structures, with no atom moved, a second potential, PET-OMat, has 1.07 eV.", "The search follows a limited number of forms and hops, and can miss a lower path. Of 4 candidate hops, 3 were followed to a saddle."]}, "run_times": {"this_property": ["HSE06 single point, 3 runs: from 9 s (8 atoms, 32 k-points) to 88 s (63 atoms, 1 k-point, charged cell) on 16 vCPUs (AMD EPYC), summing to 2.9 min.", "The learned potential PET-MAD, relaxations and nudged elastic bands for a vacancy's hops (63 atoms, at least 3 paths, minima and saddles relaxed again with 255 atoms): 1.9 min on 16 vCPUs (Intel Xeon).", "The learned potential PET-MAD, finite-difference Hessian to precondition DFT's steps, 2 runs (63 atoms): 46 to 47 s each on 4 vCPUs (AMD EPYC).", "r²SCAN+rVV10 single point, 2 runs (63 atoms, 1 k-point, charged cell): 31 to 36 s each on 4 vCPUs (AMD EPYC).", "Together these used 87 vCPU-minutes."]}}